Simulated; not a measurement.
{"material": "amorphous Ge₃₉Se₅₄Te₇", "family": "selector and phase-change alloys", "design": {"base": "Se", "second": "Te", "second_percent": 7, "third": "Ge", "third_percent": 39, "fourth": null, "fourth_percent": 0}, "nominal_atomic_percent": {"Ge": 39.0, "Se": 54.0, "Te": 7.0}, "method": "One cell of this glass, which learned potentials quenched from the melt and DFT then relaxed. One cell's values scatter about the glass's. The melts were cooled under a load, which was chosen to bring six trial glasses near their measured densities. So fast a quench leaves more disorder than a real glass has, and the composition may really crystallise or unmix. VASP then calculated the cells in r²SCAN+rVV10 at one k-point, without spin. A learned potential proposes how the ions follow a strain or a field, and directions in which it slides are pinned. That can leave one cell's modulus a fifth too high. The moduli are Voigt's averages, an upper bound. Neighbours are counted within 0.4 Å of the sum of their covalent radii but not across four-membered rings, and their means are over the atoms. The mean bond length averages each kind of bond's median. The formation energy is from the elements' crystals and molecules, with no correction. The electrons' responses are plain r²SCAN's. The spectrum is of independent electrons on a finer mesh, with the empty bands raised by HSE06's shift. Tauc's line is fitted where α is 100,000 to 400,000 per cm. The index is at 1550 nm, from that spectrum alone. The index leaves out the defects' absorption, below the Tauc gap or under 0.25 eV in r²SCAN. A nearly gapless cell's index can be a fifth from the others'.", "check_against_measurements": {"summary": "Against measurements on chalcogenide films and glasses, this method's mean error, and its root-mean-square error in a change, were: density 3% low and 4% (32 cases, and 1 with no value); Young's modulus 14% low and 20% (32 cases); index 7% high and 11% (18 cases); dielectric constant κ 4% high and 24% (8 cases, and 2 with no value); Tauc gap 22% low and 29% (27 cases). Over amorphous materials of all sorts, they were 1% high and 2% for 50 bond lengths, and 1% high and 13% for 53 coordination numbers. Between like materials the Tauc gap did no better than predicting no change. There were too few cases to judge dielectric constant κ. No formation energy or thermal conductivity was compared.", "properties": {"density": {"bar": "met", "least_change_taken_as_resolved": "10%"}, "Young's modulus": {"bar": "missed, with an error in a change of 20%, against a bar of 13% and 44% for predicting no change", "least_change_taken_as_resolved": "22%"}, "refractive index": {"bar": "missed, with an error in a change of 11%, against a bar of 3.5% and 22% for predicting no change", "least_change_taken_as_resolved": "13%"}, "mean bond length": {"bar": "missed, with an error in a change of 2.7% among films, against a bar of 2% and 22% for predicting no change", "least_change_taken_as_resolved": "4%"}, "mean coordination number": {"bar": "missed, with an error in a change of 13% (15% among films), against a bar of 10% and 69% for predicting no change", "least_change_taken_as_resolved": "17%"}}, "failed": {"Tauc gap, between like materials": "an error in a change of 29%, against a bar of 9% and 24% for predicting no change"}}, "atoms_in_the_cell": {"Ge": 39, "Se": 54, "Te": 7}, "density_g_per_cm3": 4.611, "youngs_modulus_gpa": 23.894, "mean_coordination": 2.8, "mean_bond_length_angstrom": 2.435, "formation_energy_ev_per_atom": -0.148, "bulk_modulus_gpa": 18.644, "shear_modulus_gpa": 9.287, "failures": [], "structure_from_the_learned_potential": {"cubic_cell_side_angstrom": 14.237, "positions_angstrom": {"Ge": [[1.635, 11.512, 9.407], [14.107, 4.947, 8.635], [7.954, 3.34, 2.822], [7.165, 4.614, 13.888], [10.96, 11.36, 0.013], [6.502, 8.467, 3.781], [1.754, 5.29, 1.881], [13.063, 6.067, 4.66], [0.137, 10.963, 1.146], [9.816, 0.439, 7.065], [12.798, 13.936, 1.476], [5.67, 11.659, 3.064], [13.069, 12.772, 7.575], [14.062, 7.104, 11.224], [13.518, 10.217, 12.047], [1.915, 4.406, 5.385], [4.531, 10.555, 7.1], [8.08, 7.3, 6.931], [3.311, 0.326, 12.964], [8.24, 2.342, 13.536], [4.0, 11.702, 12.245], [5.836, 10.219, 0.95], [13.134, 3.07, 2.647], [3.523, 3.86, 12.641], [8.168, 12.868, 12.478], [5.065, 2.522, 5.316], [0.872, 10.912, 5.605], [12.036, 7.716, 14.155], [3.854, 4.204, 8.303], [5.531, 5.301, 12.141], [11.52, 8.429, 7.078], [2.997, 9.454, 2.781], [6.125, 8.281, 9.816], [10.035, 4.956, 11.949], [11.261, 3.141, 4.224], [1.437, 1.403, 10.156], [7.605, 13.589, 9.019], [2.571, 13.648, 8.598], [8.597, 5.761, 10.072]], "Se": [[1.577, 6.009, 10.173], [7.391, 2.846, 5.076], [5.706, 10.551, 9.382], [6.908, 0.647, 12.485], [11.584, 7.832, 4.583], [8.326, 8.034, 10.647], [0.62, 13.156, 2.294], [4.212, 4.754, 5.01], [7.654, 6.637, 4.682], [10.162, 1.09, 4.622], [12.373, 4.2, 6.016], [9.394, 5.506, 7.848], [1.066, 0.512, 12.341], [6.387, 13.891, 3.024], [1.026, 6.598, 5.369], [3.482, 2.738, 10.471], [9.454, 12.55, 10.613], [9.892, 4.726, 3.156], [4.683, 7.457, 11.587], [12.547, 10.836, 6.259], [8.518, 1.719, 8.457], [3.684, 9.25, 0.524], [9.115, 5.977, 13.894], [13.638, 12.258, 9.848], [10.981, 9.598, 12.661], [0.695, 9.123, 2.841], [11.907, 10.619, 2.076], [4.903, 2.089, 7.618], [0.218, 8.123, 13.377], [4.188, 7.912, 4.122], [1.976, 9.89, 7.706], [4.329, 2.147, 14.097], [6.241, 4.641, 1.831], [2.337, 10.259, 11.328], [3.37, 11.622, 3.695], [13.21, 8.845, 9.978], [7.279, 8.438, 1.527], [4.515, 13.052, 7.321], [10.172, 2.606, 12.154], [13.368, 5.458, 2.218], [4.39, 13.663, 10.971], [5.842, 7.166, 7.749], [8.896, 12.408, 0.473], [12.275, 5.78, 12.428], [8.79, 12.622, 6.96], [11.903, 0.52, 8.105], [9.201, 9.352, 7.064], [6.676, 4.294, 10.302], [12.393, 13.078, 13.503], [7.099, 10.6, 4.63], [1.493, 3.349, 7.466], [12.758, 1.945, 0.653], [8.758, 1.542, 1.487], [3.383, 12.638, 0.094]], "Te": [[13.506, 2.866, 10.218], [0.969, 13.633, 6.354], [6.411, 10.679, 12.618], [11.159, 12.944, 3.309], [4.153, 0.825, 3.531], [1.22, 4.495, 13.612], [1.449, 2.809, 3.314]]}}, "structure_relaxed_by_dft": {"cubic_cell_side_angstrom": 14.223, "positions_angstrom": {"Ge": [[1.98, 11.57, 9.195], [14.035, 5.008, 8.576], [7.948, 3.364, 2.899], [7.134, 4.566, 13.911], [10.885, 11.421, 0.007], [6.511, 8.428, 3.737], [1.775, 5.287, 1.992], [13.113, 6.142, 4.653], [0.109, 10.994, 1.026], [9.998, 0.496, 7.121], [12.756, 13.994, 1.456], [5.619, 11.599, 3.053], [13.208, 12.706, 7.582], [13.983, 7.21, 11.157], [13.598, 10.355, 11.945], [1.883, 4.368, 5.481], [4.592, 10.264, 6.976], [8.077, 7.243, 6.94], [3.053, 0.358, 12.963], [8.188, 2.304, 13.59], [3.964, 11.713, 12.206], [5.865, 10.22, 0.909], [13.121, 3.107, 2.719], [3.493, 3.857, 12.633], [8.152, 12.906, 12.512], [5.101, 2.475, 5.447], [0.801, 10.533, 5.604], [12.013, 7.889, 14.094], [3.812, 4.116, 8.48], [5.516, 5.243, 12.142], [11.522, 8.348, 7.128], [2.991, 9.37, 2.631], [6.167, 8.209, 9.808], [10.077, 4.891, 11.959], [11.279, 3.188, 4.303], [0.875, 1.421, 10.232], [7.696, 13.668, 9.011], [2.9, 13.739, 8.165], [8.631, 5.654, 10.071]], "Se": [[1.505, 6.092, 10.137], [7.415, 2.856, 5.168], [5.791, 10.47, 9.277], [6.795, 0.625, 12.584], [11.638, 7.912, 4.601], [8.38, 7.934, 10.629], [0.615, 13.178, 2.194], [4.201, 4.674, 5.119], [7.547, 6.551, 4.707], [10.209, 1.119, 4.679], [12.418, 4.311, 6.059], [9.421, 5.44, 7.832], [0.807, 0.879, 12.632], [6.328, 13.846, 2.842], [1.102, 6.626, 5.366], [3.163, 2.716, 10.551], [9.514, 12.628, 10.698], [9.895, 4.757, 3.206], [4.688, 7.388, 11.543], [12.467, 10.769, 6.35], [8.659, 1.772, 8.491], [3.748, 9.193, 0.399], [9.078, 5.93, 13.863], [13.941, 12.343, 9.815], [10.988, 9.727, 12.579], [0.683, 9.023, 2.611], [11.857, 10.646, 2.063], [4.964, 2.016, 7.748], [0.225, 8.186, 13.304], [4.199, 7.792, 3.934], [2.002, 9.689, 7.667], [4.221, 2.106, 14.098], [6.242, 4.668, 1.893], [2.434, 10.22, 11.214], [3.308, 11.507, 3.636], [13.13, 8.957, 9.912], [7.329, 8.439, 1.496], [4.759, 12.732, 6.97], [10.139, 2.527, 12.225], [13.351, 5.489, 2.237], [4.156, 13.728, 10.972], [5.865, 7.011, 7.792], [8.814, 12.425, 0.545], [12.252, 5.873, 12.462], [8.901, 12.693, 6.977], [12.123, 0.528, 8.114], [9.193, 9.294, 7.037], [6.706, 4.2, 10.332], [12.262, 13.186, 13.472], [7.067, 10.554, 4.647], [1.462, 3.293, 7.549], [12.611, 2.039, 0.721], [8.712, 1.547, 1.577], [3.248, 12.596, 0.056]], "Te": [[13.044, 3.206, 10.289], [1.029, 13.268, 6.08], [6.413, 10.72, 12.55], [11.22, 12.921, 3.342], [4.222, 0.875, 3.532], [1.274, 4.699, 13.66], [1.407, 2.73, 3.456]]}}, "run_times": ["melt and quench on a learned NEP in LAMMPS, and an anneal on PET-MAD-S 1.6, 6 runs (100 atoms): 1,103 to 1,274 s each on 4 vCPUs (AMD EPYC).", "r²SCAN+rVV10 relaxation in VASP, 6 runs (100 atoms): 389 to 952 s each on 16 vCPUs (AMD EPYC).", "r²SCAN response to a field in VASP, 4 runs (100 atoms): 1,016 to 2,211 s each on 16 vCPUs (AMD EPYC, Intel Xeon).", "r²SCAN+rVV10 force constants in VASP, 4 runs (100 atoms): 335 to 725 s each on 16 vCPUs (AMD EPYC, Intel Xeon).", "r²SCAN+rVV10 elastic constants in VASP, 6 runs (100 atoms): 600 to 1,143 s each on 16 vCPUs (AMD EPYC, Intel Xeon).", "HSE06 levels in VASP, 4 runs (100 atoms): 143 to 205 s each on 16 vCPUs (AMD EPYC, Intel Xeon).", "r²SCAN optical spectrum in VASP, 4 runs (100 atoms): 346 to 414 s each on 16 vCPUs (AMD EPYC, Intel Xeon)."]}